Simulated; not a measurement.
{"formula": "SrY2PtO6", "space_group": "P2_1/c", "property": "spin–orbit splittings at the band edges", "method": {"name": "r²SCAN with spin–orbit coupling", "program": "dft", "known_error": "In our tests on 11 semiconductors with no atom heavier than tellurium, r²SCAN's split-off energies were typically 5% under the measured ones (in Carrier and Wei, arXiv:cond-mat/0403409), while its gaps are usually too narrow, and its spin splittings have had only one test against measurement (Sakano et al., arXiv:1205.3005)."}, "notes": ["The bands, and so the gap, were made self-consistent with spin–orbit coupling, with no atom moved.", "The crystal has an inversion, which with time reversal keeps every level twofold, so no band's spins are split.", "Coordinates of k are in the reciprocal axes of the conventional cell.", "The remaining notes are on the crystal's structure and ground state.", "In our tests on compounds of Rh, Ir, Pd, Pt or Au with oxygen or a halogen, the gap in r²SCAN was typically 30 to 50% narrower than HSE06's, which may itself be too wide.", "With spin–orbit coupling a gap in r²SCAN is usually too narrow, so it needn't be nearer the real one than the gap without."], "caution": "The crystal's structure or ground state is in some doubt; see the notes after the results.", "structure": {"cell": {"a": 5.551, "b": 6.01, "c": 9.994, "beta": 124.19}, "sites": [["Sr", "2a", 0, 0, 0], ["Y", "4e", 0.2284, 0.0373, 0.7188], ["Pt", "2d", 0.5, 0, 0.5], ["O", "4e", 0.1468, 0.1233, 0.2887], ["O", "4e", 0.2076, 0.6568, 0.0233], ["O", "4e", 0.457, 0.2382, 0.1195]], "relaxed_in": "r²SCAN", "starting_structure": "a guess, made by putting other elements into a known structure and scaling its cell"}, "values": {"r²SCAN_gap_without_the_coupling_eV": 2.51, "r²SCAN_gap_with_the_coupling_eV": 2.38, "valence_top_at": "zone-boundary point k = (0.5, 0, −1)", "conduction_bottom_at": "Γ", "valence_spin_splitting_meV": 0, "valence_spin_splitting_coefficient_α_eV_Å": 0, "conduction_spin_splitting_meV": 0, "conduction_spin_splitting_coefficient_α_eV_Å": 0}, "ground_state": {"method": "r²SCAN", "program": "dft", "energy_above_hull_meV_per_atom": 126, "magnetic_order": "none"}, "notes_on_the_results": {"notes": ["Without the coupling, the valence edge at the zone-boundary point k = (0.5, 0, −1) has three levels within 294 meV. With it, the second pair of levels there lies 165 meV lower than the first, and the third 455 meV lower. The closest fit to one threefold level has a split-off energy of 292 meV. That doesn't count as a value, since without the coupling another level lies only 37 meV beyond them, and may be among those pairs.", "Without the coupling, the conduction edge isn't a threefold level that lies clear of the other bands, so it gets no split-off energy.", "The remaining notes are on the crystal's structure and ground state.", "The crystal's relaxation moved far from the starting structure."]}, "run_times": {"this_property": ["r²SCAN+SOC single point with band energies (20 atoms, 36 k-points, with a search for the band edges over many further k-points): 22 s on 16 vCPUs (AMD EPYC)."]}}